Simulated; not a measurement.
{"formula": "ErMoO4F", "space_group": "P2_1/c", "property": "point defect", "of": {"defect": "N on O's site", "site": ["O", "4e", 0.4976, 0.069, 0.6628]}, "method": {"name": "r²SCAN supercell at one k-point, searched from several starting structures in PBEsol, corrected for its size, and set against HSE06's band edges", "program": "VASP 6.6.1, with our DFT code for the band edges and the permittivity, and pydefect 0.10.1 for the correction", "known_error": "Twenty-four acceptors' levels were 0.26 eV from measured ones on average, and mostly too deep; formation energies were 0.5 eV off for Schottky and Frenkel pairs, nearly all in halides, and a like calculation of neutral oxygen vacancies was 0.8 eV off."}, "notes": ["Only the nearest neighbours are listed, so longer bonds may be left out.", "The remaining notes are on the crystal's structure and ground state.", "Er is calculated as trivalent, with its 4f electrons held in the core, so their moment and levels are left out. Its PAW file is pslibrary's, regenerated with an added f projector that was set by agreement with VASP.", "The gap in r²SCAN is usually too narrow, but the 4f levels that are left out, above all Pr's and Tb's, can really lie inside a wide gap, and make the real one narrower still."], "caution": "Some of these results are doubtful; see the notes after them.", "structure": {"cell": {"a": 5.161, "b": 12.183, "c": 6.587, "beta": 113.22}, "sites": [["Er", "4e", 0.1388, 0.0506, 0.3006], ["Mo", "4e", 0.4221, 0.1437, 0.871], ["O", "4e", 0.1905, 0.0651, 0.9625], ["O", "4e", 0.2602, 0.6536, 0.4039], ["O", "4e", 0.3081, 0.2219, 0.2945], ["O", "4e", 0.4976, 0.069, 0.6628], ["F", "4e", 0.0427, 0.5984, 0.9623]], "relaxed_in": "r²SCAN", "starting_structure": "a calculated one from the Materials Project"}, "values": {"stable_charges": null, "transition_levels": null, "formation_energy_with_fermi_level_at_valence_band_top_eV": null, "formation_energy_with_fermi_level_in_mid_gap_eV": null}, "ground_state": {"method": "r²SCAN", "program": "our DFT code", "energy_above_hull_meV_per_atom": 0, "magnetic_order_without_4f_moments": "none"}, "notes_on_the_results": {"notes": ["Charges from +3 to −1 were calculated, in a supercell of 84 atoms whose images lie 9.8 Å apart. There, at one mean-value k-point, away from Γ, VASP relaxed 18 defect structures with PBEsol, and then, with r²SCAN, the best at each charge that the defect held. A relaxation stops, often at its first step in the second functional, once it is predicted to gain under 4 meV more in the first or 8 meV in the second, and that gain is counted. One that runs out of steps may have up to 50 meV left. The size correction (after Kumagai and Oba) uses a static permittivity of 8.9 to 11.6 by axis. Of three sites it is on the one that is lowest at a charge of −1, by 0.06 and 0.16 eV in PBEsol. Its other charges were started only there, and on another site its levels may differ. Of the four sites that O has, only three were calculated.", "The band edges are HSE06's, by our DFT code, 5.2 eV apart. Aligned by the mean electrostatic potential, HSE06's valence-band top lies 0.72 eV below r²SCAN's, and its conduction-band bottom 0.38 eV above r²SCAN's, whose gap is 4.14 eV with the supercell's settings. The 4f electrons of Er are held in the core, so any band edge, level or trapping that they would bring is left out. Unless it is said below, a deep level stays put while those edges move, so its depth changes by that edge's shift.", "The defect's levels aren't settled, since at a charge of +3 the whole cell rearranged.", "The study goes on without counting those runs of the defect, so none of the numbers below is settled. That leaves no calculated state at a charge of +3, though one there may be stable. It may lie far lower, so any formation energy below may be far too high, and any charge beyond those that were calculated is a guess. The perfect crystal itself may gain by the distortion that one of the defect's states sets off. As the Fermi level rises through the gap, the defect's charge goes from +2 to 0, then −1. (+2/0) lies 1.95 eV above the valence-band top and 3.29 eV below the conduction-band bottom. It takes more than one electron at once (negative U), and there the charge +1 lies 0.25 eV higher. (0/−1) lies 2.21 eV above the valence-band top and 3.03 eV below the conduction-band bottom.", "At a charge of −1, it has 1 Mo at 1.76 Å and 2 Er at 2.33 to 2.37 Å, where O had 1 Mo at 1.81 Å and 2 Er at 2.31 to 2.38 Å. At a charge of 0, with one unpaired electron and 67% of the atoms' spin on one N, it has 1 Mo at 1.87 Å and 2 Er at 2.39 to 2.45 Å, where O had 1 Mo at 1.81 Å and 2 Er at 2.31 to 2.38 Å. At a charge of +2, with one unpaired electron and 79% of the atoms' spin on one N and one O, it has 1 O at 1.33 Å and 1 Mo at 1.99 Å, where O had 1 Mo at 1.81 Å and 2 Er at 2.31 to 2.38 Å (of which 2 Er are now 2.54 to 2.80 Å away), and lies 0.6 Å off the site, and one F atom has moved 2.1 Å towards the defect's site.", "Formation energy, not settled: 3.25 eV with the Fermi level in mid-gap (−0.24 eV at the valence-band top and 0.63 eV at the conduction-band bottom), under the conditions of growth that favour the defect most, with chemical potentials, counted from the elements at 0 K, of −1.03 eV for N and −2.46 eV for O, in equilibrium with N₂ gas at 1000 K and 1 bar, solid MoO₂ from the Materials Project, solid Er₃O₂F₅ from the Materials Project and solid Er₂MoO₆ from the Materials Project. Where the energy is below zero, the defect would form until it had moved the Fermi level.", "At a charge of 0 the defect can capture an electron from the conduction-band bottom, which frees 3.03 eV. Its luminescence isn't settled, since its levels aren't, so these numbers are only for information. The atoms then move, by 2.9 amu^½ Å in mass-weighted distance, and give 1.06 eV to phonons, so the emission peaks at 1.97 eV. Of that relaxation, 0.34 eV is the correction for the cell's size, mostly for the ions' polarisation beyond it. The motion and its forces are only those within the cell. By the forces that set off that motion, the phonons' mean energy is 71 meV, and so the Huang–Rhys factor is 15. That makes the band 0.64 eV wide at half its height in the cold, and 0.69 eV at 300 K. The two states' parabolas cross 0.92 eV up, which is the classical barrier to capture without light. Any error in HSE06's gap passes into these energies.", "At a charge of +3 at least one starting structure didn't settle, or rearranged the whole cell, and is left out.", "These further numbers aren't settled. A state at a charge of +3 isn't counted, since the whole cell rearranged. If it is counted, then by r²SCAN's own states, at +3, +2, +1, 0 and −1, (+3/+2) lies 1.46 eV above the valence-band top."]}, "run_times": {"this_property": ["Our DFT code, r²SCAN single point (28 atoms, 24 k-points): 15 s on 4 vCPUs (AMD EPYC).", "Our DFT code, HSE06 single point with band energies (28 atoms, 18 k-points, bands at 3 k-points): 3.5 min on 16 vCPUs (AMD EPYC).", "Our DFT code, r²SCAN single point with band energies (28 atoms, 48 k-points, bands at 4 k-points): 10 s on 16 vCPUs (AMD EPYC).", "Our DFT code, r²SCAN DFPT Γ-point phonons, permittivity and Born charges with their ground state (28 atoms, 24 k-points): 32 min on 16 vCPUs (Intel Xeon).", "pydefect, finite-size charge corrections, 22 runs: 2 to 3 s each on 4 vCPUs, summing to 50 s.", "Its runs, timed or not, include those on the perfect crystal, and any on an element, but not those behind its hull of competing phases."]}}